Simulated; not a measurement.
{"formula": "LiAcBiH", "space_group": "P3m1", "property": "refractive index and optical absorption", "method": {"name": "r²SCAN with spin–orbit coupling, by independent particles, with the shift that would give HSE06's gap without the coupling, and without excitons, local fields or phonons", "program": "dft", "known_error": "In our tests it missed 15 measured gaps of compounds of Tl, Pb or Bi by 0.4 eV on average, mostly too low, and eight refractive indices were 4% too high."}, "notes": ["Each transition is smeared by 0.1 eV, which limits how well an onset is placed.", "The remaining notes are on the crystal's structure and ground state.", "Without spin–orbit coupling, the gap in r²SCAN of a compound of Pb, Bi or Po can be far wider than the real one, as it is in PbTe and Bi₂Te₃.", "With spin–orbit coupling a gap in r²SCAN is usually too narrow, so it needn't be nearer the real one than the gap without."], "caution": "Some of these results are doubtful; see the notes after them.", "values": {"refractive_index_at_long_wavelengths": 3.32, "electronic_permittivity": 11.0, "refractive_index_at_589_nm": 4.88, "refractive_index_at_589_nm_by_polarisation": {"across c": 4.76, "along c": 5.12}, "birefringence_at_long_wavelengths": 0.116, "birefringence_at_589_nm": 0.358, "abbe_number": null, "onset_of_direct_absorption_at_1_per_μm_eV": 1.74, "onset_above_band_gap_eV": 0.41, "onset_of_direct_absorption_at_10_per_μm_eV": 2.08, "direct_absorption_at_589_nm_per_μm": 13, "efficiency_of_an_ideal_solar_cell_0.5_μm_thick_by_direct_absorption_percent": 22.7}, "structure": {"cell": {"a": 4.652, "c": 4.719}, "sites": [["Li", "1a", 0, 0, 0], ["Ac", "1b", "1/3", "2/3", 0.4505], ["Bi", "1c", "2/3", "1/3", 0.9377], ["H", "1a", 0, 0, 0.4142]], "relaxed_in": "r²SCAN", "starting_structure": "a calculated one from the Alexandria database"}, "ground_state": {"method": "r²SCAN", "program": "dft", "energy_above_hull_meV_per_atom": 0, "magnetic_order": "none"}, "notes_on_the_results": {"notes": ["Every transition is moved up by 0.15 eV, which without the coupling would make the least direct gap 1.75 eV, as in HSE06. The coupling narrows r²SCAN's least direct gap by 0.29 eV, to 1.31 eV, which the shift makes 1.46 eV. It narrows r²SCAN's band gap by 0.42 eV, and the same change turns the 1.75 eV in HSE06 into 1.33 eV.", "The absorption at 589 nm is rough: near that height above the edge, a sum on this k-mesh without the coupling is up to 70% off the converged absorption. The absorption that is given below without the coupling is the converged one.", "Some polarisation reaches 1 per μm at 1.62 eV, and at 1.89 eV all of them do, a spread of 0.27 eV. By axis, it is first reached at 1.62 eV across c and 1.89 eV along c.", "Up to 8 eV, the mean ε₂, smoothed by 0.1 eV, has peaks of 14 at 2.4 eV and 15 at 3.2 eV.", "Light of 589 nm lies above the direct gap, so the index there is the real part of a complex one, which we haven't tested and which can change fast with the wavelength. The mean index doesn't rise from 656 nm to 486, where it is 4.24 and 3.82, so it has no Abbe number.", "Sunlight (AM1.5G) offers 35.2 mA/cm² above the band gap of 1.33 eV, of which a film 500 nm thick on a mirror, with no reflection at its front, absorbs 24.0 by direct transitions. With only the radiative loss of a perfect absorber with that gap, a film's efficiency would be 22.7%.", "Without the coupling, by the same functional and shift, absorption would reach 1 per μm at 2.23 eV, which is 0.48 eV above its band gap of 1.75 eV; the spread between polarisations would be 0.19 eV; at 589 nm the absorption would be 0.20 per μm and the index 4.04; a film's efficiency would be 14.9%.", "HSE06's own gap with the coupling is 1.21 eV, where this spectrum takes 1.33."]}, "run_times": {"this_property": ["HSE06 single point with band energies (4 atoms, 5×5×5 k-mesh, bands at 3 k-points): 20 s on 16 vCPUs (Intel Xeon).", "r²SCAN+SOC single point with band energies (4 atoms, 5×5×5 k-mesh, with a search for the band edges over many further k-points): 29 s on 16 vCPUs (Intel Xeon).", "r²SCAN+SOC single point with independent-particle optics (4 atoms, 180 k-points, 38,880-point k-mesh for the optics, 60 empty bands): 19 min on 32 vCPUs (Intel Xeon).", "r²SCAN single point with independent-particle optics (4 atoms, 180 k-points, 38,880-point k-mesh for the optics, 30 empty bands): 1.7 min on 16 vCPUs (AMD EPYC).", "r²SCAN single point with independent-particle optics (4 atoms, 180 k-points, 30 empty bands, k·p interpolation between the k-points): 1.9 min on 4 vCPUs (Intel Xeon).", "Together these used 11 vCPU-hours."]}}